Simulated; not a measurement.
{"formula": "SrNiOsO6", "space_group": "P312", "property": "magnetic ground state among collinear orders", "method": {"name": "r²SCAN+U (U = 2.4 eV on Ni)", "program": "dft", "known_error": "On oxides and halides with a U in our tests, it told rightly whether a magnet has a net moment or is an antiferromagnet in 158 of 184, missed measured ordered moments by 0.3 μB on average, and gave an order to 10 of 11 that really have none. Its competing phases and elements may have used any of our builds. Put on one zero, their energies agreed within 0.13 meV per atom in nine of ten, but about one magnetic run in fifty ended in another state."}, "notes": ["The moments are spins alone, and a site's is that within a sphere whose radius is about 0.4 of its atom's shortest bond.", "The values with spin–orbit coupling rest on a further run, with no atom moved and the spins started along c. All the others leave it out.", "In our tests on oxides of divalent Mn or Ni, the gap in r²SCAN with a U was mostly too narrow, by up to 1.8 eV."], "caution": "Some of these results are doubtful; see the notes after them.", "values": {"magnetic_order": "ferromagnetic", "kind_of_order_is_decided_in_this_method": false, "net_moment_μB_per_formula_unit": 2.0, "magnetisation_T": 0.19, "site_moments_μB": {"Ni": 1.63, "O": 0.05}, "with_spin_orbit": {"sizes_of_spin_moments_μB": {"Ni": 1.62}, "net_spin_moment_μB_per_formula_unit": 1.99}, "without_it_on_the_same_k_points": {"sizes_of_spin_moments_μB": {"Ni": 1.63}, "net_spin_moment_μB_per_formula_unit": 2.0}, "list_of_orders": [{"order": "parallel spins", "energy_meV_per_magnetic_atom": 0}, {"order": "spins opposed in none of the Ni–Ni pairs at 5.20 Å and all at 5.23 Å", "energy_meV_per_magnetic_atom": 0.0}, {"order": "spins opposed in 2/3 of the Ni–Ni pairs at 5.20 Å and half at 5.23 Å", "energy_meV_per_magnetic_atom": 1.0}, {"order": "spins opposed in 2/3 of the Ni–Ni pairs at 5.20 Å and none at 5.23 Å", "energy_meV_per_magnetic_atom": 1.2}]}, "structure": {"cell": {"a": 5.195, "c": 5.232}, "sites": [["Sr", "1a", 0, 0, 0], ["Ni", "1d", "1/3", "2/3", 0.5], ["Os", "1f", "2/3", "1/3", 0.5], ["O", "6l", 0.3937, 0.024, 0.7016]], "relaxed_in": "r²SCAN+U (U = 2.4 eV on Ni)", "starting_structure": "a calculated one from the Alexandria database"}, "ground_state": {"method": "r²SCAN+U", "program": "dft", "energy_above_hull_meV_per_atom": 29}, "notes_on_the_results": {"notes": ["By their coarse meshes of k-points, the list's energies can be several meV off.", "The magnetic order is undecided, since the lowest states are too close to rank with confidence. One of them has opposed spins and no net moment, and the values are for another.", "This is the lowest state found from six collinear starts. The list's distances and energies, per Ni, are from rougher runs with fewer k-points, on the structure relaxed from parallel spins. With the full k-points, and relaxed only where that promised a gain, the best other state lies within 0.1 meV per Ni of it. The gap depends on the order: in r²SCAN+U and on the same k-points, another state, with opposed spins and no net moment, has a gap that is 0.10 eV wider. In the rougher runs, an opposed order at +1.0 meV per Ni has a gap in r²SCAN+U that is 0.16 eV wider than parallel spins'. The list leaves out further states, from +1.3 up.", "The electrons with a U may settle in several states, and this is the lowest that a search found in this cell."]}}